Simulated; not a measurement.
{"molecule": "W(CO)2(NH3)", "what": "How amminedicarbonyltungsten ionises, takes up an electron and breaks into ions, in the gas", "formula": "C2H3NO2W", "ligands": {"CO": "carbonyl", "NH3": "ammine"}, "about": "Each species is calculated as one molecule in vacuum, in its lowest form found. Molecules are chosen to fill series, and some have never been made.", "series": ["The ions of M(CO)2(NH3), in the gas", "The ions of W(CO)2L (L neutral), in the gas", "The ions of W(CO)ₙ(NH3), in the gas", "Ions by the loss of CO from M(CO)2(NH3), in the gas", "Ions by the loss of CO from W(CO)2L (L neutral), in the gas", "Ions by the loss of CO from W(CO)ₙ(NH3), in the gas", "Ions by the loss of NH3 from M(CO)2(NH3), in the gas", "Ions by the loss of L from W(CO)2L (L neutral), in the gas", "Ions by the loss of NH3 from W(CO)ₙ(NH3), in the gas"], "method": {"program": "PySCF 2.15.1, with density fitting. Our own code converges most of its orbitals, by direct minimisation, moves the atoms, and does some of its sums in a faster order.", "structures": "Relaxed in ωB97X-D3(BJ) and def2-TZVP (def2-SVP on C and H past 12 atoms), with core potentials beyond Kr, and with diffuse s and p functions for an anion. Differences of its forces gave the harmonic vibrations. Hirshfeld's charges and spins rest on spherical, spin-restricted Hartree–Fock atoms in their ground configurations, with fractional fillings.", "search": "A neutral's shapes, conformers and spins were searched with the learned potential OrbMol-v2, and then with DFT. Each ion was relaxed in its likely spins, first in def2-SVP, from the neutral's structure, from forms that the potential proposed and, with up to 8 atoms, from stretched and bent ones. It's the lowest form that any start reached, even if its bonds changed. Other isomers weren't searched for, and may lie lower.", "energies": "Differences of single points on those structures, with all electrons and scalar relativity (X2C), in x2c-TZVPPall with diffuse s, p and d functions (on H, x2c-TZVPall with a diffuse s). Each electronic state is the lowest found in ωB97X-D3(BJ), and the other methods start from it. Open shells are unrestricted, and so is a singlet where that was found to lower it. The main method is ωB97M-V, whose VV10 term is added after convergence, and B2GP-PLYP is a double hybrid. Each species has the spin that is lowest in ωB97M-V, unless all three other functionals put another lower. PBE0, and r²SCAN more so, tend to spread a hole or an extra electron too widely, which makes such ions too stable. An anion counts only if it holds its electron, in ωB97M-V and at its own structure, since the energy of one that doesn't depends on the basis.", "CCSD(T)": "On BHandHLYP's determinant of the same state, in x2c-QZVPPall with diffuse s to f functions (on H, x2c-TZVPPall with diffuse s and p). The empty orbitals are cut to the natural ones with fillings over about 10⁻⁴, and MP2 adds the rest. The valence is correlated, with the outer core of groups 1 to 12 and the filled d shell of groups 13 and 14. It isn't extrapolated to a complete basis.", "shared_terms": "Every method's value includes the same spin–orbit shift, from two-component X2C with Boettger's screening, in a split-valence basis, with 30% exact and 70% non-collinear Slater exchange, whose spin part is scaled where a transition metal's spin would otherwise change. In tests that scaling itself lowered a state by up to 0.14 eV (2% of an ionisation energy), and which states had it isn't recorded. The shift can also miss much of a degenerate level's lowering, which matters most in small radicals of heavy metals. Adiabatic values and thresholds are for 0 K, with the same unscaled zero-point energies. Vertical ones have none. An affinity is positive where the anion lies below the neutral.", "neutrals_whose_search_was_refined_in_PBE0-D3(BJ)_in_dft": ["CO", "W(CO)2", "NH3"]}, "checks_against_measurements": ["On 24 measured vertical ionisation energies of transition metals' compounds (d⁰ and d¹⁰ halides and oxides, metallocenes and two carbonyls), ωB97M-V is off by a mean of 0.22 eV (2.3%), which passes the limit of 5% that was set beforehand, as do its trends. It had no case like this one, so this counts as unchecked.", "On 23 measured adiabatic ionisation energies of transition metals' compounds (small oxides, carbonyls, Cp compounds and three monofluorides), ωB97M-V is off by a mean of 0.22 eV (2.9%), which passes the limit of 5% that was set beforehand, as do its trends. It had no case like this one, so this counts as unchecked.", "On 36 measured adiabatic electron affinities of transition metals' compounds (mostly oxides and carbonyls, with only two halides), ωB97M-V is off by a mean of 0.20 eV (9.8%), which passes the limit of 12% that was set beforehand, as do its trends. It had no case like this one, so this counts as unchecked.", "On 14 measured vertical detachment energies (two thirds of them of metal halides' closed-shell anions), ωB97M-V is off by a mean of 0.13 eV (2.7%), but that is too few to judge. It gave no value for 1 more. Its mean signed error is -2.0%, and its largest is 0.22 eV. Its differences between related molecules are 17% off, and 5 of the 5 that are clearly not zero have the right sign. The other methods' mean errors are PBE0-D3(BJ) 11.1% on 14, r²SCAN-D4 15.0% on 14, B2GP-PLYP-D3(BJ) 5.4% on 14, CCSD(T) 1.2% on 14.", "On 16 measured thresholds of dissociative ionisation (of halomethanes, three hydrides and three carbonyls), ωB97M-V is off by a mean of 0.25 eV (2.1%), which passes the limit of 3% that was set beforehand, as do its trends. It had no case like this one, so this counts as unchecked.", "Vertical affinities and the other thresholds have no check of their own."], "check_of_the_search": "120 of these molecules, of up to 25 atoms, were drawn at random and calculated again from other starts, with twice the search. Of 63 main-group ones, 59 kept their ionisation energies and adiabatic affinity within 0.05 eV (about 0.5% of an ionisation energy), and in 1 a value changed by over 0.2 eV or only one search found the ion. Of 57 with a transition metal, 54 kept their ionisation energies and adiabatic affinity within 0.05 eV (about 0.5% of an ionisation energy), and in none a value changed by over 0.2 eV or only one search found the ion.", "check_in_a_second_code": "Psi4 1.11 repeated ωB97M-V's single points for 56 small molecules drawn at random, from its own first guess and with no search for the electronic state. Of 99 adiabatic ionisation energies and affinities, 88 agree within 0.02 eV (about 0.2% of an ionisation energy, or 1% of an affinity), and 9 differ by over 0.1 eV. In 8 of those Psi4's total energies are the higher, as they would be if it stopped in a higher state. The median difference is 0.3 meV. ", "doubts": ["Some of these results are doubtful; see the notes after them."], "ionisation": {"vertical_ionisation_energy": {"eV": {"ωB97M-V": 6.5, "PBE0-D3(BJ)": 6.66, "r²SCAN-D4": 6.72, "B2GP-PLYP-D3(BJ)": 6.81, "CCSD(T)": 6.69}, "agreement": "They agree on its sign, and span 0.31 eV (5% of ωB97M-V's).", "of_which_eV": {"spin–orbit": 0.01}}, "adiabatic_ionisation_energy": {"eV": {"ωB97M-V": 6.23, "PBE0-D3(BJ)": 6.43, "r²SCAN-D4": 6.55, "B2GP-PLYP-D3(BJ)": 6.59, "CCSD(T)": 6.47}, "agreement": "They agree on its sign, and span 0.36 eV (6% of ωB97M-V's).", "of_which_eV": {"zero-point": 0.01, "spin–orbit": 0.02}}, "the_ion's_relaxation_from_the_neutral's_structure_in_ωB97M-V_eV": -0.3, "the_orbital_that_is_emptied_in_ωB97M-V": {"percent_on": {"W 5d": 64, "O 2p": 20, "C 2p": 13}, "rms_radius_Å": 1.7, "without_that_electron_it_is_a": "quartet"}}, "attachment": {"vertical_electron_affinity": {"eV": {"ωB97M-V": 0.69, "PBE0-D3(BJ)": 0.86, "r²SCAN-D4": 0.9, "B2GP-PLYP-D3(BJ)": 0.79, "CCSD(T)": 0.92}, "agreement": "They agree on its sign, and span 0.23 eV (33% of ωB97M-V's).", "of_which_eV": {"spin–orbit": 0.05}}, "anion's_vertical_detachment_energy": {"eV": {"ωB97M-V": 1.03, "PBE0-D3(BJ)": 1.16, "r²SCAN-D4": 1.2, "B2GP-PLYP-D3(BJ)": 1.08, "CCSD(T)": 1.16}, "agreement": "They agree on its sign, and span 0.17 eV (17% of ωB97M-V's).", "of_which_eV": {"spin–orbit": 0.01}}, "the_extra_electron's_orbital_in_the_relaxed_anion_in_ωB97M-V": {"percent_on": {"W 6s": 42, "C 2s": 7, "C 2p": 5, "W 5d": 4, "beyond the free atoms' filled and partly filled shells": 37}, "rms_radius_Å": 2.6, "without_that_electron_it_is_a": "singlet"}}, "breaking": {"a_threshold_is": "The least energy that an electron has to bring, for two parts at rest in their lowest forms. An ion can appear later than that, since no barrier or rate of breaking is calculated, and attachment happens only at the molecule's resonances, which aren't calculated either. A negative threshold means that the step gives out energy. To break a bond into neutrals or an ion pair, an electron usually has to excite the molecule first, which can take several eV more than the energy given. Only the breaks that are listed were calculated, and another, such as one within a ligand or the loss of H2 or HX, may need less.", "breaks": [{"parts": [{"species": "W(CO)(NH3)", "name": "ammine(carbonyl)tungsten", "spins": {"W(CO)(NH3)": "quintet", "W(CO)(NH3)⁺": "sextet", "W(CO)(NH3)⁻": "quartet"}, "in_ωB97M-V_eV": {"adiabatic ionisation energy": 5.86}}, {"species": "CO", "name": "carbon monoxide", "spins": {"CO": "singlet", "CO⁺": "doublet"}, "in_ωB97M-V_eV": {"adiabatic ionisation energy": 14.21}, "notes": ["No form of CO⁻ was found that holds its electron and lies less than 1 eV above CO, in ωB97X-D3(BJ) and without zero-point energy."]}], "thresholds": [{"bond dissociation energy at 0 K": "W(CO)2(NH3) → W(CO)(NH3) + CO", "eV": {"ωB97M-V": 1.86, "PBE0-D3(BJ)": 2.59, "r²SCAN-D4": 2.86, "B2GP-PLYP-D3(BJ)": 2.55, "CCSD(T)": 2.15}, "agreement": "They agree on its sign, and span 1.00 eV (54% of ωB97M-V's).", "of_which_eV": {"zero-point": -0.12, "spin–orbit": 0.04}}, {"dissociative ionisation": "e⁻ + W(CO)2(NH3) → W(CO)(NH3)⁺ + CO + 2 e⁻", "eV": {"ωB97M-V": 7.71, "PBE0-D3(BJ)": 8.22, "r²SCAN-D4": 8.44, "B2GP-PLYP-D3(BJ)": 8.37, "CCSD(T)": 7.91}, "agreement": "They agree on its sign, and span 0.73 eV (9% of ωB97M-V's).", "of_which_eV": {"zero-point": -0.08, "spin–orbit": 0.11}}, {"dissociative ionisation": "e⁻ + W(CO)2(NH3) → W(CO)(NH3) + CO⁺ + 2 e⁻", "eV": {"ωB97M-V": 16.07, "PBE0-D3(BJ)": 16.57, "r²SCAN-D4": 16.69, "B2GP-PLYP-D3(BJ)": 16.58, "CCSD(T)": 16.14}, "agreement": "They agree on its sign, and span 0.62 eV (4% of ωB97M-V's).", "of_which_eV": {"zero-point": -0.11, "spin–orbit": 0.04}}, {"of_which_eV": {"zero-point": -0.16, "spin–orbit": 0.05}}, {"eV": {"ωB97M-V": 15.65, "PBE0-D3(BJ)": 15.76, "r²SCAN-D4": 15.78, "B2GP-PLYP-D3(BJ)": 16.12, "CCSD(T)": 15.39}, "agreement": "They agree on its sign, and span 0.73 eV (5% of ωB97M-V's).", "of_which_eV": {"zero-point": -0.16, "spin–orbit": 0.05}}]}, {"parts": [{"species": "W(CO)2", "name": "dicarbonyltungsten", "spins": {"W(CO)2": "triplet", "W(CO)2⁺": "quartet", "W(CO)2⁻": "doublet"}, "in_ωB97M-V_eV": {"adiabatic ionisation energy": 7.09}}, {"species": "NH3", "name": "ammonia", "spins": {"NH3": "singlet", "NH3⁺": "doublet"}, "in_ωB97M-V_eV": {"adiabatic ionisation energy": 10.12}, "notes": ["No form of NH3⁻ was found that holds its electron and lies less than 1 eV above NH3, in ωB97X-D3(BJ) and without zero-point energy."]}], "thresholds": [{"bond dissociation energy at 0 K": "W(CO)2(NH3) → W(CO)2 + NH3", "eV": {"ωB97M-V": 1.49, "PBE0-D3(BJ)": 1.49, "r²SCAN-D4": 1.46, "B2GP-PLYP-D3(BJ)": 1.55, "CCSD(T)": 1.49}, "agreement": "They agree on its sign, and span 0.09 eV (6% of ωB97M-V's).", "of_which_eV": {"zero-point": -0.11, "spin–orbit": -0.01}}, {"dissociative ionisation": "e⁻ + W(CO)2(NH3) → W(CO)2⁺ + NH3 + 2 e⁻", "eV": {"ωB97M-V": 8.58, "PBE0-D3(BJ)": 8.86, "r²SCAN-D4": 8.96, "B2GP-PLYP-D3(BJ)": 9.03, "CCSD(T)": 8.83}, "agreement": "They agree on its sign, and span 0.45 eV (5% of ωB97M-V's).", "of_which_eV": {"zero-point": -0.11, "spin–orbit": 0.01}}, {"dissociative ionisation": "e⁻ + W(CO)2(NH3) → W(CO)2 + NH3⁺ + 2 e⁻", "eV": {"ωB97M-V": 11.61, "PBE0-D3(BJ)": 11.51, "r²SCAN-D4": 11.39, "B2GP-PLYP-D3(BJ)": 11.6, "CCSD(T)": 11.63}, "agreement": "They agree on its sign, and span 0.24 eV (2% of ωB97M-V's).", "of_which_eV": {"zero-point": -0.15, "spin–orbit": -0.01}}, {"eV": {"ωB97M-V": -0.07, "PBE0-D3(BJ)": -0.11, "r²SCAN-D4": -0.2, "B2GP-PLYP-D3(BJ)": -0.08, "CCSD(T)": -0.3}, "agreement": "They agree on its sign, and span 0.23 eV (329% of ωB97M-V's).", "of_which_eV": {"zero-point": -0.12, "spin–orbit": -0.04}}, {"eV": {"ωB97M-V": 10.05, "PBE0-D3(BJ)": 9.91, "r²SCAN-D4": 9.74, "B2GP-PLYP-D3(BJ)": 9.97, "CCSD(T)": 9.84}, "agreement": "They agree on its sign, and span 0.31 eV (3% of ωB97M-V's).", "of_which_eV": {"zero-point": -0.17, "spin–orbit": -0.04}}]}], "notes": ["In ωB97M-V the lowest dissociative ionisation here is e⁻ + W(CO)2(NH3) → W(CO)(NH3)⁺ + CO + 2 e⁻, at 7.71 eV. It's the lowest in the other methods too.", "In ωB97M-V the lowest dissociative attachment here is e⁻ + W(CO)2(NH3) → W(CO)2⁻ + NH3, at -0.07 eV. It's the lowest in the other methods too."]}, "structures": [{"species": "W(CO)2(NH3)", "spin": "triplet", "⟨S²⟩_in_ωB97M-V": 2.01, "spins_relaxed": ["singlet", "triplet", "quintet"], "electronic_energies_of_other_low_spins_over_this_one_eV": {"singlet": {"ωB97M-V": 0.29, "PBE0-D3(BJ)": 0.25, "r²SCAN-D4": 0.25, "B2GP-PLYP-D3(BJ)": 0.08}}, "starts_relaxed": {"by the learned potential": 54, "by DFT": 5}, "in_ωB97X-D3(BJ)": {"parts": [{"part": "W", "count": 1, "Hirshfeld_charge_e": 0.13, "Hirshfeld_spin": 1.77}, {"part": "CO", "count": 1, "distances_Å": {"W–C": 1.949}, "Hirshfeld_charge_e": -0.19, "Hirshfeld_spin": 0.15}, {"part": "CO", "count": 1, "distances_Å": {"W–C": 1.905}, "Hirshfeld_charge_e": -0.24, "Hirshfeld_spin": 0.05}, {"part": "NH3", "count": 1, "distances_Å": {"W–N": 2.292}, "Hirshfeld_charge_e": 0.31, "Hirshfeld_spin": 0.04}], "angles_degrees": {"C–W–C": [72], "C–W–N": [125, 163]}, "zero_point_energy_eV": 1.484, "atoms_Å": "W 0.000 0.000 0.000; C -1.729 0.193 -0.878; O -2.748 0.324 -1.413; C 0.223 1.212 -1.453; O 0.351 1.954 -2.343; N 1.660 -0.650 1.441; H 2.416 -1.103 0.932; H 2.055 0.158 1.915; H 1.347 -1.300 2.159"}}, {"species": "W(CO)2(NH3)⁺", "spin": "quartet", "⟨S²⟩_in_ωB97M-V": 3.77, "spins_relaxed": ["doublet", "quartet", "sextet"], "electronic_energies_of_other_low_spins_over_this_one_eV": {"doublet": {"ωB97M-V": 0.27, "PBE0-D3(BJ)": 0.24, "r²SCAN-D4": 0.19, "B2GP-PLYP-D3(BJ)": 0.11}}, "starts_relaxed": {"by the learned potential": 40, "by DFT": 6}, "in_ωB97X-D3(BJ)": {"parts": [{"part": "W", "count": 1, "Hirshfeld_charge_e": 0.52, "Hirshfeld_spin": 2.57}, {"part": "CO", "count": 1, "distances_Å": {"W–C": 1.97}, "Hirshfeld_charge_e": 0.04, "Hirshfeld_spin": 0.2}, {"part": "CO", "count": 1, "distances_Å": {"W–C": 2.035}, "Hirshfeld_charge_e": 0.06, "Hirshfeld_spin": 0.19}, {"part": "NH3", "count": 1, "distances_Å": {"W–N": 2.267}, "Hirshfeld_charge_e": 0.38, "Hirshfeld_spin": 0.05}], "angles_degrees": {"C–W–C": [85], "C–W–N": [105, 170]}, "zero_point_energy_eV": 1.498, "atoms_Å": "W 0.000 0.000 0.000; C 0.055 -0.700 -1.840; O 0.089 -1.106 -2.903; C 1.532 -1.294 0.347; O 2.385 -2.014 0.538; N -1.666 1.538 0.002; H -1.485 2.274 -0.680; H -2.552 1.118 -0.278; H -1.848 2.014 0.886"}}, {"species": "W(CO)2(NH3)⁻", "spin": "doublet", "⟨S²⟩_in_ωB97M-V": 0.77, "spins_relaxed": ["doublet", "quartet"], "electronic_energies_of_other_low_spins_over_this_one_eV": {"quartet": {"ωB97M-V": 0.19, "PBE0-D3(BJ)": 0.15, "r²SCAN-D4": 0.17, "B2GP-PLYP-D3(BJ)": 0.37}}, "starts_relaxed": {"by the learned potential": 36, "by DFT": 6}, "in_ωB97X-D3(BJ)": {"parts": [{"part": "W", "count": 1, "Hirshfeld_charge_e": -0.27, "Hirshfeld_spin": 0.89}, {"part": "CO", "count": 2, "distances_Å": {"W–C": 1.875}, "Hirshfeld_charge_e": -0.46, "Hirshfeld_spin": 0.0}, {"part": "NH3", "count": 1, "distances_Å": {"W–N": 2.237}, "Hirshfeld_charge_e": 0.19, "Hirshfeld_spin": 0.1}], "angles_degrees": {"C–W–C": [84], "C–W–N": [94]}, "zero_point_energy_eV": 1.488, "atoms_Å": "W 0.000 0.000 0.000; C 1.406 -0.986 -0.753; O 2.318 -1.582 -1.238; C 1.163 0.141 1.464; O 1.923 0.255 2.376; N 0.655 1.935 -0.913; H 1.662 1.954 -0.809; H 0.428 1.999 -1.900; H 0.262 2.745 -0.444"}}], "notes_on_the_results": {"doubts": ["CCSD(T) is unsure, since its triples move it by 0.75 eV for e⁻ + W(CO)2(NH3) → W(CO)(NH3)⁺ + CO + 2 e⁻.", "In ωB97M-V, W(CO)(NH3)⁻ is a mixture of spins (⟨S²⟩ is 4.09, against 3.75 for a pure quartet), and no energy is corrected for that.", "The sextet of W(CO)2⁺ lies too close to its quartet to be sure of its spin.", "In ωB97M-V, W(CO)2⁻ is a mixture of spins (⟨S²⟩ is 1.28, against 0.75 for a pure doublet), and no energy is corrected for that.", "In ωB97M-V, W(CO)2(NH3)⁻ at the neutral's structure is a mixture of spins (⟨S²⟩ is 1.45, against 0.75 for a pure doublet), and no energy is corrected for that."]}, "run_times": ["search over shapes, conformers and spins, with the learned potential OrbMol-v2, 2 runs (7 to 9 atoms): 40 to 56 s each on 4 vCPUs (AMD EPYC).", "ωB97X-D3(BJ) relaxations of a neutral species, with its vibrations, and its single points in four functionals and with spin–orbit coupling, and its ions at that structure, its Hartree–Fock orbitals and its dipole in small fields, in PySCF (9 atoms): 1,179 s on 8 vCPUs (AMD EPYC).", "CCSD(T) in a quadruple-zeta basis, in PySCF, 12 runs (5 to 9 atoms): 447 to 2,922 s each on 16 vCPUs (AMD EPYC, Intel Xeon).", "search over the ions' shapes, conformers and spins, with the learned potential OrbMol-v2, 4 runs (4 to 9 atoms): 15 to 69 s each on 4 vCPUs (AMD EPYC).", "ωB97X-D3(BJ) relaxations of a cation, with its vibrations, and its single points in four functionals and with spin–orbit coupling, in PySCF (9 atoms): 1,261 s on 8 vCPUs (AMD EPYC).", "ωB97X-D3(BJ) relaxations of an anion, with its vibrations, and its single points in four functionals and with spin–orbit coupling, in PySCF (9 atoms): 1,557 s on 8 vCPUs (AMD EPYC).", "ωB97X-D3(BJ) relaxations of a neutral species, with its vibrations, and its single points in four functionals and with spin–orbit coupling, and its ions at that structure, its Hartree–Fock orbitals and its dipole in small fields, in PySCF, 4 runs (2 to 7 atoms): 21 to 1,984 s each on 4 vCPUs (AMD EPYC).", "CCSD(T) in a quadruple-zeta basis, in PySCF, 6 runs (7 atoms): 674 to 871 s each on 8 vCPUs (AMD EPYC, Intel Xeon).", "ωB97X-D3(BJ) relaxations of a cation, with its vibrations, and its single points in four functionals and with spin–orbit coupling, in PySCF, 4 runs (2 to 7 atoms): 26 to 1,342 s each on 4 vCPUs (AMD EPYC, Intel Xeon).", "ωB97X-D3(BJ) relaxations of an anion, with its vibrations, and its single points in four functionals and with spin–orbit coupling, in PySCF, 2 runs (5 to 7 atoms): 1,804 to 1,956 s each on 4 vCPUs (AMD EPYC).", "CCSD(T) in a quadruple-zeta basis, in PySCF, 4 runs (2 to 4 atoms): 7 to 11 s each on 4 vCPUs (AMD EPYC).", "ωB97X-D3(BJ) relaxations of an anion, in PySCF, 2 runs (2 to 4 atoms): 14 to 21 s each on 4 vCPUs (AMD EPYC)."]}